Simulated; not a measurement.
{"formula": "CoO", "space_group": "F-43m", "property": "magnetic ground state among collinear orders", "method": {"name": "r²SCAN+U (U = 2.3 eV on Co)", "program": "dft", "known_error": "On oxides and halides with a U in our tests, it told rightly whether a magnet has a net moment or is an antiferromagnet in 158 of 184, missed measured ordered moments by 0.3 μB on average, and gave an order to 10 of 11 that really have none. Its competing phases and elements may have used one too. Put on one zero, their energies agreed within 0.13 meV per atom in nine of ten, but about one magnetic run in fifty ended in another state."}, "notes": ["The moments are spins alone, and a site's is that within a sphere whose radius is about 0.4 of its atom's shortest bond.", "In our tests on oxides, the gap in r²SCAN with a U missed measured ones by 0.5 eV on average, and was about as often too wide as too narrow."], "caution": "Some of these results are doubtful; see the notes after them.", "structure": {"cell": {"a": 4.56}, "sites": [["Co", "4a", 0, 0, 0], ["O", "4c", 0.25, 0.25, 0.25]], "relaxed_in": "r²SCAN+U (U = 2.3 eV on Co)", "starting_structure": "a calculated one from the Materials Project"}, "values": {"magnetic_order": "antiferromagnetic", "kind_of_order_is_decided_in_this_method": true, "net_moment_μB_per_formula_unit": 0.0, "site_moments_μB": {"Co": [2.44, -2.44]}, "list_of_orders": [{"order": "the ground state's order (spins opposed in 2/3 of the Co–Co pairs at 3.25 Å and 1/3 at 4.59 Å)", "energy_meV_per_magnetic_atom": -86}, {"order": "spins opposed in 2/3 of the Co–Co pairs at 3.25 Å and none at 4.59 Å", "energy_meV_per_magnetic_atom": -80}, {"order": "spins opposed in 7/12 of the Co–Co pairs at 3.25 Å and half at 4.59 Å", "energy_meV_per_magnetic_atom": -75}, {"order": "spins opposed in half of the Co–Co pairs at 3.25 Å and all at 4.59 Å", "energy_meV_per_magnetic_atom": -66}, {"order": "parallel spins", "energy_meV_per_magnetic_atom": 0}]}, "ground_state": {"method": "r²SCAN+U", "program": "dft", "energy_above_hull_meV_per_atom": 0}, "notes_on_the_results": {"notes": ["By their coarse meshes of k-points, the list's energies can be several meV off.", "The lowest calculated mixture of competing phases rests on the fitted energy of Co, with which that metal's compounds are usually off by 0.1 eV for each of its atoms, and seldom by over 0.3. Alloys and other metal-rich compounds of Co are left out in r²SCAN+U, and one of them might lower the mixture.", "Spins are opposed in 2/3 of the Co–Co pairs at 3.22 Å and in 1/3 at 4.56 Å.", "This is the lowest state found from seven collinear starts. The list's distances and energies, per Co, are from rougher runs with fewer k-points, on the structure relaxed from parallel spins. With the two compared states relaxed and with the full k-points, this state lies 90 meV per Co below parallel spins. The list leaves out further states, from −34 up.", "In its magnetic order, a distortion strains the crystal by up to 0.5%, which is averaged out in the structure that is given.", "The electrons with a U may settle in several states, and this is the lowest that a search found in this cell."]}}